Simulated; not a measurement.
{"formula": "Nb2Ga", "space_group": "P4_2/mnm", "property": "Bader charges", "method": {"name": "r²SCAN, with Bader's analysis of the density", "program": "our DFT code", "known_error": "In our tests on over 100 crystals, our DFT code's and VASP's mean charges of an element differed by 0.01 e in the median, and by about 0.3 e at most, in perchlorates, where our DFT code's match a calculation with all the electrons."}, "notes": ["Sites are numbered by element in the order of the structure's list, and are given only where an element's atoms differ by 0.05 e or more.", "A Bader charge is not an oxidation state: in a salt it's usually smaller, and in an alloy it also counts how the atoms share the space.", "Our own script averages the atoms' charges, and gives any maximum of the density on a bond between two like atoms of a non-metal or metalloid to those atoms.", "Electrons between the atoms, as in an electride, count as an atom's unless the density has a maximum there."], "values": {"mean_charges_e": {"Nb": 0.39, "Ga": -0.78}, "charges_of_unlike_sites_e": {"Nb1": 0.43, "Nb2": 0.36, "Nb3": 0.39, "Ga1": -0.73, "Ga2": -0.79}, "mean_basin_volumes_Å3": {"Nb": 16.7, "Ga": 17.0}}, "structure": {"cell": {"a": 9.896, "c": 5.147}, "sites": [["Nb", "4f", 0.3966, 0.3966, 0], ["Nb", "8i", 0.1285, 0.4643, 0], ["Nb", "8j", 0.1813, 0.1813, 0.252], ["Ga", "2a", 0, 0, 0], ["Ga", "8i", 0.0676, 0.7373, 0]], "relaxed_in": "r²SCAN", "starting_structure": "a calculated one from the Alexandria database"}, "ground_state": {"method": "r²SCAN", "program": "our DFT code", "energy_above_hull_meV_per_atom": 13, "magnetic_order": "none"}, "run_times": {"this_property": ["Our DFT code, r²SCAN single point with Bader charges (30 atoms, 180 k-points): 44 s on 16 vCPUs (Intel Xeon)."]}}